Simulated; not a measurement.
{"formula": "PdAg2S", "space_group": "Cmcm", "property": "phonon spectrum", "method": {"name": "harmonic phonons by finite displacements in r²SCAN", "program": "Our DFT code for the forces and phonopy 4.13 for the interpolation, with our own scripts for the force constants and sums", "known_error": "In our tests of r²SCAN, 11 of 136 crystals with a measured structure had an imaginary mode, and in 7 crystals whose lowest mode was at 20i to 73i cm⁻¹, VASP's lay within 9 cm⁻¹ of it."}, "notes": ["The force constants are from frozen waves at 8 distinct wavevectors, on a superlattice that is at least 11 Å across. The softest waves were calculated again with more k-points.", "The electrons are smeared by 0.15 eV, which weakens any anomaly that comes from the Fermi surface.", "The zone's boundary is listed only where a wave doubles the cell.", "The k-points can move a metal's low modes far: in our tests a denser mesh raised one by half in one metal, and made a large imaginary one real in another.", "The dispersion's lines are in the reciprocal axes of the conventional cell, and run from Γ up to the wave that doubles the primitive cell. A point with * is interpolated, which is least sure for the lowest branches, and can make a real mode imaginary.", "A negative frequency is an imaginary one.", "Wavevectors q are in the reciprocal axes of the conventional cell.", "The remaining notes are on the crystal's structure and ground state.", "r²SCAN puts Cu's and Ag's filled d levels too high, so such a compound's gap is typically 0.6 to 1.1 eV too narrow, and can close."], "caution": "Some of these results are doubtful; see the notes after them.", "values": {"has_imaginary_modes": null, "highest_frequency_cm-1": 343, "optical_frequencies_at_gamma_cm-1": [38, 38, 40, 57, 66, 70, 72, 95, 99, 99, 108, 109, 120, 135, 169, 227, 244, 276, 277, 321, 337], "frequencies_at_zone_boundary_cm-1": {"q = (1, 0, 0)": [-4, 44, 50, 51, 53, 55, 57, 70, 91, 94, 95, 100, 114, 119, 121, 125, 126, 175, 203, 242, 272, 284, 322, 343], "q = (0, 0, 1/2)": [24, 24, 39, 39, 53, 53, 63, 63, 76, 76, 87, 87, 110, 110, 123, 123, 144, 144, 236, 236, 279, 279, 332, 332], "q = (1/2, 1/2, 0)": [29, 38, 43, 50, 63, 65, 65, 68, 76, 80, 97, 100, 104, 110, 120, 121, 139, 172, 225, 243, 250, 297, 321, 334], "q = (1/2, 1/2, 1/2)": [39, 39, 46, 46, 57, 57, 71, 71, 79, 79, 90, 90, 106, 106, 123, 123, 144, 144, 232, 232, 281, 281, 332, 332], "q = (1, 0, 1/2)": [41, 41, 49, 49, 65, 65, 78, 78, 84, 84, 93, 93, 115, 115, 126, 126, 149, 149, 225, 225, 276, 276, 337, 337]}, "dispersion_cm-1": {"(ζ, 0, 0)": {"ζ = 0": [0, 0, 0, 38, 38, 40, 57, 66, 70, 72, 95, 99, 99, 108, 109, 120, 135, 169, 227, 244, 276, 277, 321, 337], "ζ = 1/4*": [12, 12, 39, 40, 42, 51, 57, 63, 67, 79, 92, 101, 102, 106, 108, 120, 136, 170, 225, 245, 274, 279, 321, 338], "ζ = 1/2*": [18, 28, 40, 47, 56, 58, 58, 71, 79, 86, 88, 102, 105, 108, 110, 120, 135, 172, 218, 246, 271, 283, 322, 340], "ζ = 3/4*": [14, 42, 45, 49, 53, 54, 58, 75, 86, 93, 95, 99, 113, 114, 120, 121, 129, 174, 208, 244, 271, 284, 322, 342], "ζ = 1": [-4, 44, 50, 51, 53, 55, 57, 70, 91, 94, 95, 100, 114, 119, 121, 125, 126, 175, 203, 242, 272, 284, 322, 343]}, "(0, ζ, 0)": {"ζ = 0": [0, 0, 0, 38, 38, 40, 57, 66, 70, 72, 95, 99, 99, 108, 109, 120, 135, 169, 227, 244, 276, 277, 321, 337], "ζ = 1/4*": [18, 21, 42, 46, 50, 51, 58, 66, 69, 73, 89, 92, 101, 110, 119, 129, 132, 169, 223, 244, 257, 293, 321, 335], "ζ = 1/2*": [29, 38, 44, 55, 57, 61, 63, 71, 77, 84, 87, 95, 106, 114, 119, 127, 140, 171, 218, 240, 248, 300, 322, 334], "ζ = 3/4*": [23, 45, 49, 52, 53, 59, 63, 69, 84, 91, 94, 102, 112, 117, 120, 122, 134, 175, 209, 240, 258, 295, 322, 340], "ζ = 1": [-4, 44, 50, 51, 53, 55, 57, 70, 91, 94, 95, 100, 114, 119, 121, 125, 126, 175, 203, 242, 272, 284, 322, 343]}, "(0, 0, ζ)": {"ζ = 0": [0, 0, 0, 38, 38, 40, 57, 66, 70, 72, 95, 99, 99, 108, 109, 120, 135, 169, 227, 244, 276, 277, 321, 337], "ζ = 1/8*": [8, 11, 20, 34, 44, 44, 57, 66, 70, 72, 91, 98, 104, 108, 109, 122, 134, 167, 228, 243, 276, 277, 322, 337], "ζ = 1/4*": [15, 22, 30, 34, 48, 55, 56, 66, 70, 73, 85, 96, 108, 110, 110, 127, 132, 161, 230, 241, 277, 278, 324, 336], "ζ = 3/8*": [20, 27, 32, 40, 51, 54, 61, 65, 74, 78, 80, 92, 109, 111, 117, 128, 135, 153, 233, 238, 278, 279, 328, 335], "ζ = 1/2": [24, 24, 39, 39, 53, 53, 63, 63, 76, 76, 87, 87, 110, 110, 123, 123, 144, 144, 236, 236, 279, 279, 332, 332]}}, "density_of_states": {"bin_width_cm-1": 20, "percent_of_modes": [1, 7, 16, 14, 11, 12, 9, 2, 2, 0, 1, 6, 3, 4, 4, 0, 8, 0], "percent_imaginary": "<0.1"}, "mean_frequency_cm-1": null, "zero_point_energy_meV_per_atom": null, "vibrational_entropy_J_per_K_mol_atoms": null, "isochoric_heat_capacity_J_per_K_mol_atoms": null}, "structure": {"cell": {"a": 8.034, "b": 5.817, "c": 5.949}, "sites": [["Pd", "4a", 0, 0, 0], ["Ag", "8g", 0.1917, 0.3285, 0.25], ["S", "4c", 0, 0.6951, 0.25]], "relaxed_in": "r²SCAN", "starting_structure": "a calculated one from the Open Quantum Materials Database"}, "ground_state": {"method": "r²SCAN", "program": "our DFT code", "energy_above_hull_meV_per_atom": 38, "magnetic_order": "none"}, "notes_on_the_results": {"notes": ["It isn't settled whether any mode is imaginary. The lowest calculated mode is 4i cm⁻¹ at the zone-boundary point q = (1, 0, 0). That mode's stiffness is within the calculation's noise of zero. It has 49% of its kinetic energy on Pd, 26% on Ag and 25% on S, and moves the atoms mostly along c. S moves furthest.", "The sums over the modes don't count as values, since they need every mode to be real, which is in doubt. With every imaginary mode taken as a real one of the same size, the sums over the zone give a mean frequency of 133 cm⁻¹, a zero-point energy of 24.7 meV per atom, and at 298 K an entropy of 42.6 and a heat capacity of 23.8 J/(K·mol of atoms). The lowest gap in the spectrum runs from 175 to 203 cm⁻¹."]}, "run_times": {"this_property": ["Our DFT code, r²SCAN single point (8 atoms, 720 k-points): 35 s on 4 vCPUs (AMD EPYC).", "Our DFT code, r²SCAN single point, 62 runs: from 17 s (8 atoms, 1,536 k-points) to 3.3 min (32 atoms, 180 k-points) on 16 vCPUs (AMD EPYC), summing to 89 min.", "phonopy, phonon spectrum and thermal properties from given force constants (8 atoms): 2 s on 4 vCPUs (AMD EPYC).", "phonopy, phonon density of states from given force constants (8 atoms): 1 s on 4 vCPUs (AMD EPYC).", "phonopy, phonon dispersion from given force constants (8 atoms): 1 s on 4 vCPUs (AMD EPYC).", "Together these used 24 vCPU-hours."]}}